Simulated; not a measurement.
{"formula": "SnNb5Se8", "space_group": "C2/m", "property": "optical response and colour of a metal", "method": {"name": "r²SCAN", "program": "dft", "known_error": "In our tests on 21 metals, its reflectance near 633 nm missed the measured one by 4 percentage points in the median, but by 19 to 28 in copper, TiN and AuAl₂, and in an earlier test by 38 in VN."}, "notes": ["The spectrum is that of independent particles, without local fields or spin–orbit coupling. The free electrons' damping isn't calculated, but taken as 0.1 eV. The transitions between bands are smeared by 0.1 eV, and their lifetimes, which would smooth peaks and dips, are left out.", "A reflectance is a flat surface's at normal incidence, and the colour is that of its mirror reflection in daylight. They and ε are means over polarisations. The film is free-standing and has that mean ε, and the sunlight is AM1.5G. The sphere is far smaller than the wavelength, and a value for a range is a mean over photon energy. The dip is the lowest clear local minimum from 390 to 750 nm, and its place is only rough.", "The lowest plasmon is taken as the first energy at which ε₁ rises through zero with an ε₂ under 2, or under 5 if that zero is sharp. The strongest peak of energy loss can lie far higher. Over 8 eV ε₁ often grazes zero, so the plasmon can be many eV wide, and another zero could have counted. Its energy hasn't been tested against measurement."], "structure": {"cell": {"a": 18.653, "b": 3.451, "c": 9.376, "beta": 103.19}, "sites": [["Sn", "2a", 0, 0, 0], ["Nb", "2d", 0, 0.5, 0.5], ["Nb", "4i", 0.1404, 0, 0.5015], ["Nb", "4i", 0.2128, 0, 0.8722], ["Se", "4i", 0.0691, 0, 0.6992], ["Se", "4i", 0.2597, 0, 0.3402], ["Se", "4i", 0.3493, 0, 0.9908], ["Se", "4i", 0.4146, 0, 0.6904]], "relaxed_in": "r²SCAN", "starting_structure": "a calculated one from the Materials Project"}, "values": {"unscreened_plasma_energy_of_free_electrons_eV": 1.76, "least_unscreened_plasma_energy_over_polarisations_eV": 0.88, "polarisation_of_plasmon_and_onset": "in the direction in which the crystal conducts best", "lowest_plasmon_eV": 21.18, "interband_onset_eV": null, "reflectance_percent": {"450 nm": 35, "550 nm": 44, "633 nm": 47, "650 nm": 48}, "permittivity_at_633_nm": {"ε1": 3.0, "ε2": 16}, "dip_in_reflectance": {"wavelength_nm": 450, "reflectance_percent": 35}, "interband_ε2": {"0.5 eV": 39, "0.75 eV": 23, "1 eV": 23, "1.25 eV": 24, "1.5 eV": 20, "2 eV": 16, "3 eV": 10, "5 eV": 12}, "colour_CIELAB": {"L*": 72, "a*": 1, "b*": 9, "C*": 9}, "sunlight_absorbed_by_an_opaque_piece_percent": 53, "daylight_through_a_10_nm_film_percent": 35, "width_of_hyperbolic_range_eV": 0.0, "absorption_of_a_small_sphere_in_water_um2_per_um3": {"400 to 700 nm": 15, "700 to 1350 nm": 5.1}, "mean_interband_ε2_from_800_to_2500_nm": 24}, "ground_state": {"method": "r²SCAN", "program": "dft", "energy_above_hull_meV_per_atom": 115, "magnetic_order": "none"}, "notes_on_the_results": {"notes": ["The free electrons' plasma energy is 1.76 eV (2.5 along b, 1.5 at 50° from c and 0.9 at 37° from a). The plasmon is given for light polarised in the direction in which the crystal conducts best. That polarisation's ε₁ first rises through zero at 0.78 eV, but with an ε₂ of 24 that is too damped to count as a plasmon. The lowest zero that is sharp, or has little loss, is the plasmon at 21.18 eV.", "Up to 8 eV, the mean ε₂ of the transitions between bands has a local peak of 12 at 4.8 eV. For light polarised in the direction in which the crystal conducts best, the ε₂ of the transitions between bands is already over 1 at 0.3 eV, the lowest energy that is looked at, so no onset is given. A clear window, in which it stays under 1 just above the plasmon, is looked for only where the plasmon lies under 5 eV.", "At 633 nm, depending on the polarisation, the reflectance runs from 44 to 50%, a contrast of 6 points.", "The absorption of a small sphere of it in water has no strong, clear peak between 0.5 and 5 eV, but rises to 41 μm² per μm³ by 5 eV. The sphere's plasmon needs ε₁ near −3.5 and a small ε₂.", "From 0.3 eV, the lowest energy that is looked at, to 0.77 eV, ε₁ is negative for one polarisation and positive for another, and that is the widest of several such stretches. But to count as hyperbolic it has to be larger in size than ε₂ in both, and no such range is 0.05 eV wide. Within that stretch it comes nearest at 0.60 eV, where ε is −20 + 36i along b and 20 + 16i at 29° from c."]}, "run_times": {"this_property": ["r²SCAN single point with independent-particle optics (14 atoms, 240 k-points, 109 empty bands): 48 min on 16 vCPUs (AMD EPYC)."]}}